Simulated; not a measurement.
{"title": "Electromigration: the electrons' wind on Rh as it jumps into a vacancy of Rh2Si", "method": "Plane-wave PAW DFT, at 570 eV with a Fermi–Dirac smearing of 0.1 eV and no spin–orbit coupling, in a cell of 96 sites at the cold lattice. r²SCAN relaxed this named jump's ends, from shaken starts, and its path, by a nudged elastic band of five images that also tried three routes to the side, and searched its start and top for lower electronic states. Other routes through the crystal weren't searched here. On a spline through that band, and with no further relaxation, 13 images (half of them by symmetry) gave self-consistent Hamiltonians on 5×5×5 k-points, which the program projected on s, p and d orbitals on 2×2×2. The highest energy is that of a parabola through the top three. The wind is from our own script, and not from that program. It sets each Hamiltonian into the infinite crystal, solves for the scattered waves at the Fermi level (broadened by 0.06 eV) to all orders, fills them as a current would with one relaxation time for all, and sums their work on the atom and its yielding neighbours. Between images it interpolates the Hamiltonians by a cubic, and takes more points of that wherever the force peaks. PBEsol, RPBE and LAK take the same path, scaled to each one's own volume of the crystal, and start from the same spin state. This is a jump in the bulk, whereas atoms in a thin line mostly move along its boundaries and faces. LAK's energies aren't given.", "our tests": "From cells of 64 sites to ones of 108 or 125, r²SCAN's K changed by 1 to 11% for the own atoms of Al, Cu and Mo, by 9 µΩ·cm (over half of a value near zero) for Rh's, and by 40% for Ni in NiAl. From about 100 sites to twice as many, it changed by 7% for that jump and by 4% for one of Al in CuAl2. Twice as many images changed it by 2% or less for Mn in Cu and Nb in Al3Nb, by 3 and 12 µΩ·cm (17% and nearly all, of values near zero) for Ir in IrAl and Rh in RhSi, and by 6 to 48% for Co in Cu, Rh, Ir, W and Co2Si, whose electronic state seems to switch on the way. A band of 11 images changed it by at most 5% in five crooked jumps, and twice the broadening raised Mo's by 11%. On unrelaxed jumps in PBEsol, a rough second route through the program's own linear response gave the force at the top within about 15% in Cu and Al and 35% in Mo. The single relaxation time is untested, and matters most where electrons and holes nearly cancel.", "lab check": "This method missed its lab check. Against 14 firmly measured effective charges times resistivities, nearly all in noble or simple metals, the main method had the wrong sign in 1 (sodium, whose cold cell distorted), and erred by a factor of 1.7 on average, with a wrong sign counted as tenfold. Against 14 less certain ones it had the wrong sign in 4, and the factor was 3.3. In transition metals its sign was wrong in 3 of 4. Most measurements include the direct force, and laboratories differ severalfold. We found none for Ru, Mo, Rh, Ir, W or a compound.", "host": {"formula": "Rh2Si", "structure": "space group Pnma", "space group": "Pnma (62)", "a, b and c in r²SCAN, Å": [5.46, 3.926, 7.361]}, "jump": {"sites": "from the Rh site 4c (number 2) to another", "length, Å": 2.81, "in units of a, b and c": [0.32, -0.5, 0.14], "its path, in r²SCAN": "With its copies this jump leads only along chains. By itself it then carries matter only that way, so K along the jump needn't be that of the drift."}, "result": {"about": "K is the current's work over the whole jump, divided by the jump's length, the charge e and the current density. It's negative where the atom is pushed along the electrons' flow, towards the anode, and K over the metal's resistivity is the wind's part of this jump's effective charge Z*. The field's direct force isn't in it. An element's measured Z* combines all the jumps that carry it through the crystal, and a solute's also has the flow of vacancies around it.", "the wind's coefficient K, in µΩ·cm, for a current along the jump": {"r²SCAN": -176, "PBEsol": -176, "RPBE": -169, "LAK": -171}, "K with the Fermi level 0.05 eV lower and higher, in r²SCAN": [-246, -120], "direction": "As calculated, with the current along the jump, the wind pushes it along the electrons' flow in each method, and their range is 4% of their mean. K's real sign may be the opposite, since this method often had the wrong sign against the few, uncertain measurements in transition metals.", "K for other currents, over the jump's length in their direction, in r²SCAN": {"along a": 57, "along b": -332}, "the size of its mean force at 10 MA/cm², in r²SCAN, eV/µm": 0.18, "the highest energy over the start, with no current, eV": {"r²SCAN": 2.0, "PBEsol": 2.18, "RPBE": 1.79}, "rates": {"about": "The common logarithm of (kT/h) exp(−E/kT), per second, for this jump once the vacancy is there, with the highest energy as E. The prefactor is assumed, so it may be a power of ten or two off. In our tests, larger cells changed such barriers by up to 7%, or by up to about 2.5 powers of ten at 105 °C.", "105 °C": {"r²SCAN": -13.8, "PBEsol": -16.2, "RPBE": -11.0}, "400 °C": {"r²SCAN": -1.8, "PBEsol": -3.2, "RPBE": -0.3}}}, "along the path, in r²SCAN": {"the atom's progress along the jump at each image, Å": [-0.01, 0.1, 0.26, 0.5, 0.79, 1.1, 1.41, 1.72, 2.03, 2.32, 2.56, 2.71, 2.82], "energy at each image, eV": [0.0, 0.08, 0.3, 0.74, 1.34, 1.82, 2.0, 1.82, 1.34, 0.74, 0.3, 0.08, 0.0], "K in each stretch between images, µΩ·cm": [-72, -81, -127, -163, -193, -288, -288, -194, -164, -128, -82, -72], "its nearest atoms in r²SCAN, Å": {"at the start": ["1 Si at 2.35", "1 Si at 2.39", "1 Si at 2.42", "1 Si at 2.45", "1 Rh at 2.74", "1 Rh at 2.76", "1 Rh at 2.78", "1 Rh at 2.80", "2 Rh at 2.81"], "at the top": ["2 Si at 2.31", "2 Rh at 2.63"]}, "the whole defect's resistivity, µΩ·cm per at.%": {"by our script, with Ziman's formula, along the jump": {"at the start": 38.5, "at the middle image": 99.1}, "at the start, as a mean over directions": {"by that formula": 35.3, "by the program's own solver, in r²SCAN": 36.9}}}, "series": ["The electrons' wind on the host atoms in conductors for wiring"], "structures, in r²SCAN": {"crystal": {"primitive vectors, Å": [[0.0, -3.9258, 0.0], [-5.4601, 0.0, 0.0], [0.0, 0.0, -7.3606]], "atoms, Å": ["Si -1.2209 -2.9444 -0.7803", "Si -4.2392 -0.9815 -6.5803", "Si -3.951 -2.9444 -2.9", "Si -1.5091 -0.9815 -4.4607", "Rh -5.319 -0.9815 -1.4412", "Rh -0.1411 -2.9444 -5.9194", "Rh -2.5889 -0.9815 -2.2391", "Rh -2.8712 -2.9444 -5.1215", "Rh -3.5961 -2.9444 -0.5171", "Rh -1.864 -0.9815 -6.8435", "Rh -0.866 -2.9444 -3.1632", "Rh -4.5941 -0.9815 -4.1974"], "supercell, in primitive vectors": [[0, -2, 0], [-2, -1, -1], [2, 1, -1]]}, "the jump's two sites, Å": [[-3.5961, -2.9444, -0.5171], [-1.864, -4.9073, 0.5171]], "the atom and its nearest at the start, from its first site": ["Rh -0.033 -0.017 0.009", "Si 2.298 -0.074 -0.246", "Si -0.532 -1.964 1.311", "Si -0.348 0.003 -2.389", "Si -0.652 1.973 1.293", "Rh -1.708 -1.964 -0.936", "Rh -1.991 0.007 1.959", "Rh 1.037 -1.964 -1.666", "Rh -1.74 1.994 -0.927", "Rh 0.754 -0.096 2.7", "Rh 1.002 1.948 -1.713", "Rh 1.721 1.932 1.044", "Si -3.06 0.007 -0.259", "Rh -2.724 0.01 -2.646", "Rh 2.739 -0.011 -2.626", "Rh -0.033 -3.911 0.009", "Rh 3.432 -0.087 1.887", "Rh 0.012 3.928 0.002"], "the atom and its nearest at the top, from its first site": ["Rh 0.865 -0.981 0.519", "Si 2.704 0.107 -0.358", "Si -0.975 -2.07 1.392", "Rh 0.743 0.049 2.935", "Rh 0.989 -2.01 -1.899", "Rh 3.347 -0.21 1.948", "Rh -1.615 -1.753 -0.915", "Rh 1.742 1.816 1.034", "Rh -0.01 -3.779 0.001", "Rh -1.914 0.045 1.826", "Rh 3.646 -2.007 -0.792", "Si 2.109 -1.931 3.379", "Si -0.377 -0.031 -2.345", "Si -0.568 1.898 1.296", "Si 2.3 -3.861 -0.262", "Rh 0.744 -3.786 2.715", "Rh 0.988 1.824 -1.681", "Rh -1.076 -1.931 3.717", "Rh 2.808 -0.032 -2.683", "Rh -1.698 1.878 -0.87", "Rh 3.43 -3.84 1.905"]}, "run_times": ["r²SCAN relaxation of the perfect crystal (12 atoms): 43 s on 8 vCPUs (AMD EPYC).", "r²SCAN relaxations and nudged elastic band in the DFT code, in which at least one calculation stopped for want of memory (95 atoms): 4,620 s on 16 vCPUs (Intel Xeon).", "r²SCAN relaxations and nudged elastic band in the DFT code (95 atoms): 197 s on one H100.", "r²SCAN single points along a jump, with their models in local orbitals, in the DFT code (95 atoms): 2,101 s on 32 vCPUs (AMD EPYC).", "PBEsol stresses of the perfect crystal, for its volume, in the DFT code (12 atoms): 81 s on 8 vCPUs (AMD EPYC).", "PBEsol single points along a jump, with their models in local orbitals, in the DFT code (95 atoms): 1,643 s on 32 vCPUs (AMD EPYC).", "RPBE stresses of the perfect crystal, for its volume, in the DFT code (12 atoms): 82 s on 8 vCPUs (AMD EPYC).", "RPBE single points along a jump, with their models in local orbitals, in the DFT code (95 atoms): 3,355 s on 32 vCPUs (AMD EPYC 9755).", "LAK stresses of the perfect crystal, for its volume, in the DFT code (12 atoms): 103 s on 8 vCPUs (AMD EPYC).", "LAK single points along a jump, with their models in local orbitals, in the DFT code (95 atoms): 4,739 s on 32 vCPUs (AMD EPYC 9755).", "r²SCAN residual resistivity in the DFT code (95 atoms): 861 s on 16 vCPUs (Intel Xeon)."]}